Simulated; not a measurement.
{"formula": "Cs2CuCdBr6", "space_group": "I4/mmm", "property": "orbital make-up of the electronic states", "method": {"name": "r²SCAN+U+rVV10 (U = 3 eV on Cu), with Löwdin's projections of the states", "program": "our DFT code", "known_error": "In our tests on eleven compounds of Cr to Ni, VASP's U, which acts on other orbitals than our DFT code's, gave the d states 1 to 9 points more of the valence edge, in one made the lowest empty state another band's, and moved the d states' centre up by up to 0.4 eV and the anion's p down by up to 0.6 in the five where those were compared, while another choice of orbitals often changes a share by 10 to 60% of itself."}, "notes": ["Our DFT code projects the states on free atoms' orbitals, made orthogonal by Löwdin's method, and our own script averages over energy, so counts and shares are approximate.", "A shell's centre is the mean energy of the middle 80% of its filled states, over all its element's atoms, and its marks are the means around their 10% and 90% points. Its count includes its share of the bonds, so a formally empty shell has one too.", "In our tests against measurement (in arXiv:1505.05245 and arXiv:2007.11150), r²SCAN put the d states of Zn and Cd 1.6 to 3.2 eV too high.", "Energies are from the valence-band top, and states are counted down to −12 eV, or −17 for Cs 5p, Cd 4d and Br 4p. A shell may have gaps between its marks, so its centre is a mean and needn't be a level. Weight in a distant band can pull a mark far out, and the centre too.", "The U lowers the filled states of the shell that it acts on and raises the empty ones, so these figures depend on its size.", "The shares of the highest filled and the lowest empty state are means over any states that are degenerate with them. Those within 0.3 eV can differ, since a flatter band nearby can outweigh that state.", "The rest of the states lies in shells that aren't named, such as most elements' outer s, or in no orbital, as between the atoms. Most metals' empty p shells aren't projected on, so their neighbours' counts and shares take in part of that weight.", "The empty d shell of Cs isn't projected on, so the other atoms' shares take in part of that weight.", "These states are calculated without spin–orbit coupling, which would split Br 4p and Cs 5p.", "The remaining notes are on the crystal's structure and ground state.", "In our tests on five chlorides and bromides, the gap in r²SCAN with a U was up to 1.5 eV too narrow.", "r²SCAN+U+rVV10 can choose the wrong magnetic order, or give one to a crystal that really has none."], "caution": "The crystal's structure or ground state is in some doubt; see the notes after the results.", "structure": {"cell": {"a": 7.518, "c": 11.133}, "sites": [["Cs", "4d", 0, 0.5, 0.25], ["Cu", "2a", 0, 0, 0], ["Cd", "2b", 0, 0, 0.5], ["Br", "4e", 0, 0, 0.268], ["Br", "8h", 0.2305, 0.2305, 0]], "relaxed_in": "r²SCAN+U+rVV10 (U = 3 eV on Cu)", "starting_structure": "a calculated one from the Alexandria database"}, "values": {"filled_shells": {"Cs 5p": {"electrons_per_atom": 6.0, "centre_eV": -6.73, "lower_mark_eV": -6.8, "upper_mark_eV": -6.7}, "Cu 3d": {"electrons_per_atom": 9.5, "centre_eV": -3.42, "lower_mark_eV": -4.5, "upper_mark_eV": -1.7}, "Cd 4d": {"electrons_per_atom": 10.0, "centre_eV": -7.73, "lower_mark_eV": -7.8, "upper_mark_eV": -7.6}, "Br 4p": {"electrons_per_atom": 5.6, "centre_eV": -1.59, "lower_mark_eV": -3.8, "upper_mark_eV": -0.5}}, "shares_within_0.3_eV_of_the_valence_band_top_percent": {"Br 4p": 91, "Cu 3d": 7, "Cd 4d": 1, "the rest": 1}, "shares_within_0.3_eV_of_the_conduction_band_bottom_percent": {"Br 4p": 55, "Cu 3d": 40, "Cd 4d": 1, "the rest": 5}, "shares_of_the_highest_filled_state_percent": {"Br 4p": 84, "Cu 3d": 12, "Cd 4d": 3, "the rest": 1}, "shares_of_the_lowest_empty_state_percent": {"Br 4p": 53, "Cu 3d": 43, "the rest": 4}}, "ground_state": {"method": "r²SCAN+U+rVV10", "program": "our DFT code", "energy_above_hull_meV_per_atom": 23, "magnetic_order": "antiferromagnetic"}, "notes_on_the_results": {"notes": ["The highest energy at which Cs 5p holds most of the states is −6.66 eV, and the next band begins 1.35 eV above that.", "The remaining notes are on the crystal's structure and ground state.", "The electrons with a U may settle in several states, and this is the lowest that a search found in this cell."]}, "run_times": {"this_property": ["Our DFT code, r²SCAN+U+rVV10 single point with density of states (20 atoms, 48 k-points, 384-point k-mesh for the density of states, spin-polarised): 3.7 min on 16 vCPUs (Intel Xeon)."]}}